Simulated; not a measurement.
{"formula": "Cu4Au3Al4", "space_group": "I4/mmm", "property": "orbital make-up of the electronic states", "method": {"name": "r²SCAN, with Löwdin's projections of the states", "program": "our DFT code", "known_error": "In our tests on 61 crystals, our DFT code and VASP agreed within 0.05 eV on a centre and 1 point on a share nine times in ten, but another choice of orbitals often changes a share by 10 to 60% of itself, and typically moves a centre by 0.1 eV, or by 0.3 for an early metal's d and 0.7 for a metal's p."}, "notes": ["Our DFT code projects the states on free atoms' orbitals, made orthogonal by Löwdin's method, and our own script averages over energy, so counts and shares are approximate.", "A shell's centre is the mean energy of the middle 80% of its filled states, over all its element's atoms, and its marks are the means around their 10% and 90% points. Its count includes its share of the bonds, so a formally empty shell has one too.", "Energies are from the Fermi level, and states are counted down to −12 eV, or −17 for Al 3p. A shell may have gaps between its marks, so its centre is a mean and needn't be a level. Weight in a distant band can pull a mark far out, and the centre too.", "Densities of states are of both spins, and are converged to about 5%, except beside narrow peaks and in dips. Those at the Fermi level are averaged over about 0.1 eV, so beside a steep edge they take in its tail.", "These states are calculated without spin–orbit coupling, which would split Au 5d."], "caution": "Some of these results are doubtful; see the notes after them.", "structure": {"cell": {"a": 3.211, "c": 30.159}, "sites": [["Cu", "4e", 0, 0, 0.0904], ["Cu", "4e", 0, 0, 0.27], ["Au", "2a", 0, 0, 0], ["Au", "4e", 0, 0, 0.3601], ["Al", "4e", 0, 0, 0.1866], ["Al", "4e", 0, 0, 0.449]], "relaxed_in": "r²SCAN", "starting_structure": "a calculated one from the Alexandria database"}, "values": {"filled_shells": {"Cu 3d": {"electrons_per_atom": 9.7, "centre_eV": -3.62, "lower_mark_eV": -5.0, "upper_mark_eV": -2.7}, "Au 5d": {"electrons_per_atom": 9.6, "centre_eV": -5.99, "lower_mark_eV": -7.5, "upper_mark_eV": -3.6}, "Al 3p": {"electrons_per_atom": 2.5, "centre_eV": -4.66, "lower_mark_eV": -8.8, "upper_mark_eV": -1.0}}, "states_at_the_fermi_level_per_eV_per_atom": 0.22, "mean_states_per_eV_per_atom_in_ranges_from_the_fermi_level": {"−1.5 to 0 eV": 0.26, "−0.3 to 0 eV": 0.2, "0 to 0.3 eV": 0.23, "0 to 1.5 eV": 0.21}, "shares_at_the_fermi_level_percent": {"Al 3p": 37, "Cu 3d": 9, "Au 5d": 7, "the rest": 47}, "states_at_the_fermi_level_per_eV_per_atom_of_its_element": {"Cu 3d": 0.052, "Au 5d": 0.053, "Al 3p": 0.22}}, "ground_state": {"method": "r²SCAN", "program": "our DFT code", "energy_above_hull_meV_per_atom": 44, "magnetic_order": "none"}, "notes_on_the_results": {"notes": ["Within 1.5 eV of the Fermi level the density of states, per eV and atom and averaged over about 0.1 eV, is highest (0.33) at the lower end of that range. Within 1.5 eV of the Fermi level it is lowest (0.18) at +1.35 eV.", "The rest of the states lies in shells that aren't named, such as most elements' outer s, or in no orbital, as between the atoms. At the Fermi level it is so large that the named shells are a poor description. Most metals' empty p shells aren't projected on, so their neighbours' counts and shares take in part of that weight."]}, "run_times": {"this_property": ["Our DFT code, r²SCAN single point with density of states (11 atoms, 11×11×11 k-mesh, 21×21×21 k-mesh for the density of states): 34 s on 16 vCPUs (AMD EPYC)."]}}